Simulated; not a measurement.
{"formula": "K2CuF8", "space_group": "C2/m", "property": "magnetocrystalline anisotropy and orbital moments", "method": {"name": "r²SCAN with spin–orbit coupling, by second variation with a local stand-in for r²SCAN's exchange–correlation kernel in the spins' response", "program": "dft", "known_error": "Our tests hardly cover such a crystal, and so don't give its error."}, "notes": ["These values belong to the calculated collinear order, which may well not be the real one, and another order would have others.", "Orbital moments are means over a site's atoms, within atomic spheres, in second variation, and positive where parallel to the atom's spin.", "The finest k-mesh has 800 points, with 101 empty bands and a smearing of 0.05 eV.", "The anisotropy is for 0 K, and includes the dipolar energy. We haven't tested the orbital moments against measurements.", "An element's sites are numbered as they come in the structure.", "The remaining notes are on the crystal's structure and ground state.", "r²SCAN can choose the wrong magnetic order, or give one to a crystal that really has none."], "caution": "Some of these results are doubtful; see the notes after them.", "structure": {"cell": {"a": 10.052, "b": 5.389, "c": 6.974, "beta": 116.49}, "sites": [["K", "4i", 0.2475, 0, 0.7241], ["Cu", "2a", 0, 0, 0], ["F", "4i", 0.1562, 0, 0.293], ["F", "4i", 0.4827, 0, 0.39], ["F", "8j", 0.0956, 0.231, 0.9304]], "relaxed_in": "r²SCAN", "starting_structure": "a calculated one from the Alexandria database"}, "values": {"anisotropy_constant_MJ_per_m3": 0.11, "anisotropy_energy_meV_per_magnetic_atom": 0.11, "easy_axis": "[0.53 0 1]", "direction_is_clear_of_the_known_error": null, "spin_magnetisation_T": 0.07, "orbital_moments_μB": {"spins along [0.53 0 1]": {"Cu": 0.008}, "spins along [3 0 −2]": {"Cu": 0.039}}}, "ground_state": {"method": "r²SCAN", "program": "dft", "energy_above_hull_meV_per_atom": 46, "magnetic_order": "ferromagnetic", "kind_of_order_is_decided_in_this_method": false}, "notes_on_the_results": {"notes": ["These values may be far off, even in sign, since it is an insulator whose Cu has 4 of one spin's d orbitals, and 3 of the other's, over 80% full.", "Spin–orbit coupling is added to the collinear state by second variation. In r²SCAN the spin moments within atomic spheres are Cu 0.52, F1 0.21 μB. Without spin–orbit coupling, and on a rough k-mesh, the gap is about 0.6 eV.", "The easiest direction comes out as [0.53 0 1]. Spins along [3 0 −2] cost 0.115 meV per magnetic atom more, and along b, the hardest, 0.116. The barrier between the first two is K = 0.109 MJ/m³. In our tests on insulators semilocal functionals have missed by as much as this K, so which direction is easiest is in some doubt.", "In meV per magnetic atom, the energy along [3 0 −2] less that along [0.53 0 1] is made of +0.110 from spin–orbit coupling in second variation and +0.005 from the dipolar fields of every atom's moment, an anion's too (without a sample's shape). Half the change in each element's spin–orbit energy is K +0.000, Cu +0.110, F +0.002. That splits what two elements cause together equally between them, and would add up to the first part if second order were exact.", "The anisotropy field 2|K|/M would be 3.97 T and the hardness 5.37, but no field, magnetic hardness or energy product is given as a value where μ₀M is under 0.2 T.", "The remaining notes are on the crystal's structure and ground state.", "The magnetic order is undecided, since the lowest states are too close to rank with confidence.", "The gap depends on the order: in r²SCAN and on the same k-points, another state, with opposed spins and no net moment, has a gap that is 0.12 eV wider.", "Without a U, the gap in r²SCAN of a compound with moments on an open d shell can be several times too narrow."]}, "run_times": {"this_property": ["r²SCAN single point with force-theorem magnetic anisotropy, 2 runs (11 atoms, 100 k-points, spin-polarised): 28 s and 81 s (800-point k-mesh for the non-self-consistent bands) on 16 vCPUs (Intel Xeon).", "pymatgen, Ewald sums of magnetic dipoles: 1 s on 4 vCPUs (AMD EPYC).", "Together these used 29 vCPU-minutes."]}}